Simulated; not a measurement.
{"formula": "Ba2LaOsO6", "space_group": "Fm-3m", "property": "effective masses", "method": {"name": "r²SCAN without spin–orbit coupling or phonons, as the bare bands' conductivity masses, averaged over each edge's carriers at 300 K", "program": "The DFT code and BoltzTraP2 26.3.1", "known_error": "We have no test on magnets, whose masses depend strongly on the functional."}, "notes": ["The distance to the next band is the least at one k-point, among the states within 0.1 eV of the edge.", "The masses are averaged over magnetic domains.", "Spin–orbit coupling on its heavy atoms can change the masses markedly.", "The moments are held in their order, which a real crystal may have lost at 300 K. Another order, even of nearly the same energy, can halve or double a heavy mass.", "The remaining notes are on the crystal's structure and ground state.", "The magnetic orders were compared without spin–orbit coupling, which is strong on Os, and can change which is lowest.", "r²SCAN can choose the wrong magnetic order, or give one to a crystal that really has none."], "caution": "Some of these results are doubtful; see the notes after them.", "structure": {"cell": {"a": 8.602}, "sites": [["Ba", "8c", 0.25, 0.25, 0.25], ["La", "4a", 0, 0, 0], ["Os", "4b", 0.5, 0.5, 0.5], ["O", "24e", 0.2722, 0, 0]], "relaxed_in": "r²SCAN", "starting_structure": "a calculated one from the Open Quantum Materials Database"}, "values": {"electron_mass_mₑ": 0.85, "electron_density_of_states_mass_mₑ": 1.5, "effective_density_of_conduction_states_at_300_K_per_cm3": 4.8e+19, "distance_to_the_next_conduction_band_of_its_spin_eV": 0.58, "hole_mass_mₑ": 2.0, "hole_density_of_states_mass_mₑ": 3.0, "effective_density_of_valence_states_at_300_K_per_cm3": 1.3e+20, "distance_to_the_next_valence_band_of_its_spin_eV": 0.33}, "ground_state": {"method": "r²SCAN", "program": "dft", "energy_above_hull_meV_per_atom": 6, "magnetic_order": "antiferromagnetic"}, "notes_on_the_results": {"notes": ["The gap of these bands, 0.81 eV, is well under HSE06's, 1.95, so their edges may be other states than the real ones, or have other shapes.", "The magnetic cell is twice as large as the crystal's primitive cell. That folds the bands, so the next band can be the same one, brought from another wavevector.", "The remaining notes are on the crystal's structure and ground state.", "The crystal lies 6 meV per atom above another structure of this formula, one from our own calculations in space group C2/m.", "Without a U, the gap in r²SCAN of a compound with moments on an open d shell can be several times too narrow."]}, "run_times": {"this_property": ["r²SCAN single point with band energies, 5 runs (20 atoms, 108 k-points, spin-polarised): from 20 s (bands at 206 k-points) to 77 s (bands at 320 k-points) on 16 vCPUs, summing to 3.7 min.", "BoltzTraP2, band interpolation and Boltzmann transport (20 atoms, 8 bands, 316 irreducible k-points): 4 s on 4 vCPUs (Intel Xeon).", "Together these used 59 vCPU-minutes."]}}